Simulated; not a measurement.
{"material": "Hf3Si2", "space_group": "P4/mbm (127)", "method": "Plane-wave PAW DFT in our DFT code, on a perfect, fully ordered crystal, which may really be disordered, or stable only at another pressure or temperature. The main method, r²SCAN, relaxed it at 0 K within its space group, and searched its primitive cell for a lower electronic or magnetic state. Its Fermi surface is in r²SCAN, PBEsol, LAK (the meta-GGA of Lebeda, Aschebrock and Kümmel), HSE06 and r²SCAN with spin–orbit coupling, all from that structure and any moments, with no further search. Spin–orbit coupling is left out unless it's named. The interpolated bands were cut into sheets at a row of energies, for a thermal mean at 295 K, and Chambers's formula was summed over the electrons' semiclassical orbits on them, without magnetic breakdown. Except in any section on phonons, the scattering isn't calculated. Every state is assumed to have either the same mean free path λ or the same relaxation time, whose size then cancels from the weak-field Hall coefficient.", "definitions": "The Hall tensor R is that of E = (R B) × J, and is negative for electrons. Its mean is a third of its trace. The Hall density is 1/|eR|, from that mean, and counts the carriers only for a single round pocket. ρλ is the resistivity times an equal path, and its mean is that of the mean conductivity. The Hall mobility is the size of the mean R over the mean resistivity, so in an anisotropic metal it mixes directions. It's left out where the anisotropy is extreme, or puts it above the mobility for every choice of axes. The ballistic conductance is per area of the named plane. x lies along a, y in the plane of a and b, and z at right angles to both.", "tests": "Our tests, as shares of a Hall tensor's largest component (or of 0.5e-10 m³/C, if that is more), for assumed scattering: in the main method, finer meshes and sheets moved about 4,000 metals' tensors at 0 K by a median 0.3%, about one in 100 by over 10%, and the worst by 56%. Our own sum over the triangles stands in for the orbits where the usual sheets failed, where ρλ differs over tenfold between directions, or where the tensors at 0 and 295 K lie very far apart. In PBEsol, VASP with BoltzTraP2 repeated 131 cells of up to 8 atoms within a median 2.5% for equal paths and 5% for equal times, though a tenth were over about 20% off, and the worst 73%. The finer settings moved the mean transverse magnetoresistance at 100 T nm by a median 0.3% of itself and up to 20%, where it's over 0.001%. HSE06's k-mesh is twice as coarse as the others', and neither it nor the phonons' meshes were tested.", "lab_check": "Our Hall coefficients missed their lab check, which was fixed beforehand for equal paths. In 15 nonmagnetic compounds at room temperature, two of them silicides and none an aluminide, the main method's differed from the measured ones by a median 59%, with one sign wrong, and 5 of 14 elements' signs were wrong too. For equal times the compounds' differed by 57%, with no sign wrong. With the phonons' own scattering they differed by 39%, with no sign wrong, in the 14 that gave a value. Most of the measurements are of films or were read off figures, and three doubtful ones were left out. Other studies of three of our worst misses, which we looked for only afterwards, differ from those used by up to tenfold and lie nearer to ours, so these figures may overstate our errors up to twofold.", "series": ["The Hf–Si system: Hall coefficients"], "doubts": ["Some of these results are doubtful; see the notes after them."], "with_the_phonons'_scattering": "Its phonons weren't calculated, so its stability is unchecked too.", "Hall_coefficient_at_295_K_for_assumed_scattering_1e-10_m3_C": {"r²SCAN": {"equal_mean_free_paths": {"field along a": 1.06, "field along c": 2.07, "mean": 1.39}, "equal_relaxation_times": {"field along a": -0.585, "field along c": 2.45, "mean": 0.427}}, "PBEsol": {"equal_mean_free_paths": {"field along a": 1.67, "field along c": 1.49, "mean": 1.61}, "equal_relaxation_times": {"field along a": 0.177, "field along c": 1.73, "mean": 0.694}}, "LAK": {"equal_mean_free_paths": {"field along a": -0.16, "field along c": 2.21, "mean": 0.631}, "equal_relaxation_times": {"field along a": -1.25, "field along c": 3.8, "mean": 0.43}}, "HSE06": {"equal_mean_free_paths": {"field along a": -0.223, "field along c": 2.02, "mean": 0.523}, "equal_relaxation_times": {"field along a": -1.16, "field along c": 3.35, "mean": 0.346}}, "r²SCAN with spin–orbit coupling": {"equal_mean_free_paths": {"field along a": 0.974, "field along c": 1.64, "mean": 1.2}, "equal_relaxation_times": {"field along a": -0.636, "field along c": 1.56, "mean": 0.096}}}, "its_mean_for_equal_paths": {"sign": "All 5 methods with a value have it positive, though they share that assumption.", "range_across_methods_1e-10_m3_C": 1.09, "as_percent_of_their_mean_size": 100.0}, "from_that_mean": {"r²SCAN": {"sign": "as of holes", "Hall_density_1e22_per_cm3": 4.48, "Hall_density_per_atom": 0.804, "Hall_mobility_for_each_nm_of_path_cm2_V_s": 0.945}, "PBEsol": {"sign": "as of holes", "Hall_density_1e22_per_cm3": 3.88, "Hall_density_per_atom": 0.696, "Hall_mobility_for_each_nm_of_path_cm2_V_s": 1.17}, "LAK": {"sign": "as of holes", "Hall_density_1e22_per_cm3": 9.89, "Hall_density_per_atom": 1.77, "Hall_mobility_for_each_nm_of_path_cm2_V_s": 0.398}, "HSE06": {"sign": "as of holes", "Hall_density_1e22_per_cm3": 11.9, "Hall_density_per_atom": 2.14, "Hall_mobility_for_each_nm_of_path_cm2_V_s": 0.326}, "r²SCAN with spin–orbit coupling": {"sign": "as of holes", "Hall_density_1e22_per_cm3": 5.22, "Hall_density_per_atom": 0.937, "Hall_mobility_for_each_nm_of_path_cm2_V_s": 0.789}}, "by_band_in_r²SCAN_for_equal_paths": {"about": "The bands near the Fermi level, upwards in energy, but for those with next to no part. Two that a screw axis sticks together on a face of the zone count as one.", "bands": [{"percent_of_the_conductivity": 4.0, "part_of_the_mean_Hall_coefficient_1e-10_m3_C": 0.948}, {"percent_of_the_conductivity": 50.5, "part_of_the_mean_Hall_coefficient_1e-10_m3_C": 0.937}, {"percent_of_the_conductivity": 45.6, "part_of_the_mean_Hall_coefficient_1e-10_m3_C": -0.492}]}, "magnetoresistance": {"about": "The rise of the resistivity in a field, in % and to no finer than 0.001, for equal paths. It depends only on the field times the path. A mean is over fields and currents along x, y and z. These values have no lab check.", "transverse_mean": {"r²SCAN": {"100 T nm": 0.98, "1000 T nm": 33.0}, "PBEsol": {"100 T nm": 0.95, "1000 T nm": 32.0}, "LAK": {"100 T nm": 0.85, "1000 T nm": 29.0}, "HSE06": {"100 T nm": 0.91, "1000 T nm": 31.0}, "r²SCAN with spin–orbit coupling": {"100 T nm": 1.4, "1000 T nm": 38.0}}, "longitudinal_mean": {"r²SCAN": {"100 T nm": 0.51, "1000 T nm": 9.5}, "PBEsol": {"100 T nm": 0.4, "1000 T nm": 8.8}, "LAK": {"100 T nm": 0.56, "1000 T nm": 10.0}, "HSE06": {"100 T nm": 0.59, "1000 T nm": 11.0}, "r²SCAN with spin–orbit coupling": {"100 T nm": 0.45, "1000 T nm": 8.2}}, "in_r²SCAN_at_100_T_nm": {"field along x": {"current along x": 0.68, "current along y": 1.3, "current along z": 0.55}, "field along y": {"current along x": 1.3, "current along y": 0.68, "current along z": 0.55}, "field along z": {"current along x": 1.1, "current along y": 1.1, "current along z": 0.16}}}, "Fermi_surface": {"r²SCAN": {"rho_lambda_1e-16_ohm_m2": {"along a": 17.0, "along c": 11.6, "mean": 14.7}, "mean_speed_1e5_m_s": 3.85, "ballistic_conductance_1e15_S_m2": {"(001)": 0.589, "(100)": 0.467, "(110)": 0.451, "(101)": 0.564, "(111)": 0.55}}, "PBEsol": {"rho_lambda_1e-16_ohm_m2": {"along a": 15.7, "along c": 11.1, "mean": 13.8}, "mean_speed_1e5_m_s": 3.58, "ballistic_conductance_1e15_S_m2": {"(001)": 0.62, "(100)": 0.502, "(110)": 0.489, "(101)": 0.599, "(111)": 0.584}}, "LAK": {"rho_lambda_1e-16_ohm_m2": {"along a": 18.2, "along c": 12.6, "mean": 15.9}, "mean_speed_1e5_m_s": 4.18, "ballistic_conductance_1e15_S_m2": {"(001)": 0.547, "(100)": 0.438, "(110)": 0.418, "(101)": 0.521, "(111)": 0.511}}, "HSE06": {"rho_lambda_1e-16_ohm_m2": {"along a": 19.1, "along c": 12.1, "mean": 16.0}, "mean_speed_1e5_m_s": 4.72, "ballistic_conductance_1e15_S_m2": {"(001)": 0.561, "(100)": 0.422, "(110)": 0.405, "(101)": 0.527, "(111)": 0.513}}, "r²SCAN with spin–orbit coupling": {"rho_lambda_1e-16_ohm_m2": {"along a": 17.7, "along c": 11.7, "mean": 15.2}, "mean_speed_1e5_m_s": 3.71, "ballistic_conductance_1e15_S_m2": {"(001)": 0.58, "(100)": 0.449, "(110)": 0.436, "(101)": 0.553, "(111)": 0.538}}}, "at_0_K": {"Hall_coefficient_1e-10_m3_C": {"r²SCAN": {"equal_mean_free_paths": {"field along a": 1.15, "field along c": 1.73, "mean": 1.34}, "equal_relaxation_times": {"field along a": -0.731, "field along c": 2.27, "mean": 0.271}}}, "largest_change_of_a_component_with_finer_meshes_and_sheets_in_r²SCAN": {"equal_mean_free_paths": {"1e-10_m3_C": 0.003, "percent_of_the_largest_component": 0.2}, "equal_relaxation_times": {"1e-10_m3_C": 0.003, "percent_of_the_largest_component": 0.1}}}, "copper_calculated_likewise": {"Hall_coefficient_at_295_K_1e-10_m3_C": {"with_the_phonons'_scattering": {"r²SCAN": -0.399, "PBEsol": -0.389, "RPBE": -0.477}, "equal_mean_free_paths": {"r²SCAN": -0.357, "PBEsol": -0.358, "LAK": -0.35, "HSE06": -0.375}, "equal_relaxation_times": {"r²SCAN": -0.452, "PBEsol": -0.453, "LAK": -0.444, "HSE06": -0.472}}, "transverse_magnetoresistance_at_100_T_nm_percent": {"r²SCAN": 0.027, "PBEsol": 0.027, "LAK": 0.027, "HSE06": 0.028}}, "structure_in_r²SCAN": {"conventional_cell": {"lengths_A": [7.0013, 7.0013, 3.6587], "angles_deg": [90.0, 90.0, 90.0]}, "primitive_vectors_A": [[7.0013, 0.0, 0.0], [0.0, 7.0013, 0.0], [0.0, 0.0, 3.6587]], "fractional_sites": [["Hf", 0.0, 0.0, 0.0], ["Hf", 0.5, 0.5, 0.0], ["Hf", 0.1732, 0.6732, 0.5], ["Hf", 0.8268, 0.3268, 0.5], ["Hf", 0.3268, 0.1732, 0.5], ["Hf", 0.6732, 0.8268, 0.5], ["Si", 0.3762, 0.8762, 0.0], ["Si", 0.6238, 0.1238, 0.0], ["Si", 0.1238, 0.3762, 0.0], ["Si", 0.8762, 0.6238, 0.0]]}, "notes_on_the_results": {"doubts": ["In HSE06 the program warned of a possible lower state, with a gap or unpaired spins, though true metals can get that warning too. None was searched for.", "For a field along at least one axis, the Hall coefficient's sign depends on the scattering."]}, "run_times": ["r²SCAN relaxation of the crystal, with a search for lower electronic states, in our DFT code (10 atoms): 111 s on 32 vCPUs (Intel Xeon).", "r²SCAN Fermi sheets at 295 K, with their orbits in a magnetic field, in our DFT code (10 atoms): 121 s on 16 vCPUs (AMD EPYC).", "r²SCAN Fermi sheets at 0 K, with their orbits in a magnetic field, in our DFT code, 2 runs (10 atoms): 65 to 82 s each on 16 vCPUs (Intel Xeon).", "PBEsol Fermi sheets at 295 K, with their orbits in a magnetic field, in our DFT code (10 atoms): 60 s on 16 vCPUs (AMD EPYC 9R45).", "LAK Fermi sheets at 295 K, with their orbits in a magnetic field, in our DFT code (10 atoms): 110 s on 16 vCPUs (AMD EPYC).", "HSE06 Fermi sheets at 295 K, with their orbits in a magnetic field, in our DFT code (10 atoms): 112 s on 16 vCPUs (AMD EPYC).", "r²SCAN with spin–orbit coupling Fermi sheets at 295 K, with their orbits in a magnetic field, in our DFT code (10 atoms): 244 s on 16 vCPUs (AMD EPYC 9R45)."]}